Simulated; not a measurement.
{"formula": "La2GaN3", "space_group": "C2/c", "property": "point defect", "of": {"defect": "Si on Ga's site"}, "method": {"name": "HSE06 supercell at one k-point, with the atoms held where r²SCAN left them after a search in PBEsol, and corrected for its size", "program": "VASP 6.6.1, with our DFT code for the band gap and the permittivities, and pydefect 0.10.1 for the correction"}, "notes": ["Charges from +1 to −1 were calculated, in a supercell of 72 atoms whose images lie 10.2 Å apart. There, at one mean-value k-point, away from Γ, VASP relaxed twelve defect structures with PBEsol, and then, with r²SCAN, the best at each charge that the defect held. A relaxation stops, often at its first step in the second functional, once it is predicted to gain under 4 meV more in the first or 8 meV in the second, and that gain is counted. One that runs out of steps may have up to 50 meV left. The size correction (after Kumagai and Oba) uses a static permittivity of 35 to 42 by axis.", "Only the nearest neighbours are listed, so longer bonds may be left out.", "The remaining notes are on the crystal's structure and ground state.", "The gap in r²SCAN is typically 20 to 30% too narrow, by our tests."], "caution": "Some of these results are doubtful; see the notes after them.", "structure": {"cell": {"a": 5.714, "b": 10.932, "c": 11.993, "beta": 93.48}, "sites": [["La", "8f", 0.2391, 0.1053, 0.4252], ["La", "8f", 0.2395, 0.2068, 0.8491], ["Ga", "8f", 0.2308, 0.4985, 0.3372], ["N", "4e", 0, 0.5982, 0.25], ["N", "4e", 0, 0.9926, 0.25], ["N", "8f", 0.1741, 0.3229, 0.3703], ["N", "8f", 0.2176, 0.1005, 0.0286]], "relaxed_in": "r²SCAN", "starting_structure": "a calculated one from the Materials Project"}, "values": {"host_band_gap_eV": 2.63, "stable_charges": [1, 0], "transition_levels": [{"charges": "+1/0", "above_valence_band_eV": 2.61, "below_conduction_band_eV": 0.01, "kind": "shallow donor"}]}, "ground_state": {"method": "r²SCAN", "program": "our DFT code", "energy_above_hull_meV_per_atom": 0, "magnetic_order": "none"}, "notes_on_the_results": {"notes": ["VASP then ran HSE06 on three of the defect's structures and on the perfect cell, with the atoms held. Those are the states that were stable in r²SCAN or might become so, and the hybrid hasn't tested any other charge. The valence-band top is the perfect cell's highest level, moved by r²SCAN's step from its k-point to the true top, and the gap of 2.6 eV is HSE06's by our DFT code.", "As the Fermi level rises through the gap, the defect's charge goes from +1 to 0. (+1/0) is shallow: no deeper state of its electron was found, and a hydrogen-like model with a calculated band mass of 1.2 free-electron masses binds it by roughly 0.011 eV. No negative state was found to be stable in the gap (though the crossing (+1/−1) lies only 0.12 eV inside the conduction band).", "Counting from the valence-band top, the study from r²SCAN's energies, in the same gap, has (+1/0) shallow, about 0.011 eV from the conduction-band bottom by a hydrogen-like model.", "At a charge of +1, it has 4 N at 1.75 to 1.78 Å, where Ga had 4 N at 1.91 to 1.99 Å.", "Much of the conduction-band bottom lies on La, whose 4f levels r²SCAN misplaces, so the defect's levels are less sure than usual.", "A shallow level's depth isn't the hybrid's own, since the model takes its mass and permittivity from the study in r²SCAN. HSE06 often makes so wide a gap too narrow, by a few tenths of an eV or, in the widest, by over 2 eV, so levels may lie further from one edge or both than is given, and one just inside the true gap may be missed."], "on_the_method": {"known_error": "Twenty donors' levels were 0.13 eV from measured ones on average, but the eight deeper than 0.1 eV were 0.3 off and the worst 1.2."}}, "run_times": {"this_property": ["Our DFT code, r²SCAN single point (24 atoms, 30 k-points): 16 s on 4 vCPUs (AMD EPYC).", "Our DFT code, HSE06 single point with band energies (24 atoms, 30 k-points, bands at 3 k-points): 4.5 min on 16 vCPUs (AMD EPYC).", "Our DFT code, r²SCAN single point with band energies (24 atoms, 75 k-points, bands at 4 k-points): 12 s on 16 vCPUs (AMD EPYC).", "Our DFT code, r²SCAN DFPT Γ-point phonons, permittivity and Born charges with their ground state (24 atoms, 48 k-points, further k-points of its own for the field's response): 1.7 min on 16 vCPUs (AMD EPYC).", "pydefect, finite-size charge corrections, 18 runs: 2 to 3 s each on 4 vCPUs (AMD EPYC), summing to 41 s.", "Its runs, timed or not, include those on the perfect crystal, and the semilocal search for the defect's structures."]}}